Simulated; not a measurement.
{"title": "H₂(g) → H* + H*, at the two atoms of one dimer (bare As and bare As) on AlAs(001)-c(4×4)β", "sort": "dissociative adsorption", "process": "epitaxy on AlAs from the vapour, or its doping, pretreatment or contamination", "equation": "H₂(g) → H* + H*", "surface": "AlAs(001)-c(4×4)β: blocks of three As dimers on a whole layer of As. It is clean. The site is the two atoms of one dimer (As and As), which are bare. That dimer is the middle one of its block. In the equation, * marks a group on the surface.", "molecules": ["hydrogen"], "series": [{"series": "dissociative adsorption, as the crystal changes (reaction: H₂(g) → H* + H*; face: (001)-c(4×4)β; cover of the other sites: none; at the two atoms of one dimer (bare As and bare As))", "what_changes": "the crystal", "here": "AlAs"}, {"series": "dissociative adsorption, as the reaction changes (crystal: AlAs; face: (001)-c(4×4)β; cover of the other sites: none; at the two atoms of one dimer (bare As and bare As))", "what_changes": "the reaction", "here": "H₂(g) → H* + H*"}], "method": {"slab": "The slab has 8 atomic layers, and was built at the bulk's r²SCAN+rVV10 lattice constants. Its lowest two layers are held, as is the underside's ending of H on three dangling bonds in four. The top's reconstruction and cover were chosen, and weren't tested against others. For this record DFT relaxed all but the 28 held atoms of the slab's 74 (Al₂₄As₃₈H₁₂), in a periodic cell of 11.33 by 11.33 Å at 90° (1.28 nm²) that is 27.5 Å high.", "dft": "Plane-wave PAW DFT in our DFT code, with a cutoff of 510 eV (around which the plane waves fade out), a 2×2 mesh of k-points shifted from Γ by 0.5 and 0.5 of a step, Gaussian smearing of 0.02 eV and a dipole correction. Each gas is one molecule in a box, at the same cutoff. Structures were converged on r²SCAN+rVV10's own forces, to 0.03 eV/Å unless a doubt says otherwise, by our optimiser, in which a learned potential only chooses the next point. Each energy is then a single point with a search for lower electronic states, magnetic ones included. The values in HSE06-D3(BJ), rev-vdW-DF2 and RPBE are such single points on r²SCAN+rVV10's structures, and not those methods' own minima or saddles. RPBE has no dispersion term, so can put a state that dispersion binds, as it does a large adsorbed molecule, far too high.", "search": "Paths were searched with the potential PET-MAD (PET-MAD-S 1.6, learned from r²SCAN without spin), with D3(BJ) added. From 2 choices of reacting atoms it relaxed 96 poses with the bonds half made, tried to climb from 4 of them to saddles, and drove the bonds from 10 other starts, and found 12 paths, repeats included. One of the lowest paths was then tried in DFT. Each saddle has a negative curvature in DFT, and was followed down on both sides. A lower path, or another reaction altogether, may exist. Any barrier between the gas and the path's start wasn't searched for in DFT.", "zero_point_terms": "They are harmonic, from the vibrations of 8 atoms at and around the reacting bonds, with all the others held. Each is for r²SCAN+rVV10's own states, and needn't suit a method whose value is between others.", "warnings": "The optimiser's points go through the program's interface for dynamics, which can warn of a trajectory's energy whenever the search jumps to an unrelated structure. A real change of electronic state at a given structure shows against its single point, and is then listed as a doubt."}, "known_errors": ["This sort of step missed our check against measurements. Against 3 measured activation energies of hydrides' and HCl's sticking on Si(001) and Ge(001), with zero-point terms added and the lowest of our mechanisms for each, r²SCAN+rVV10 was off by 0.33 eV on average (98% of their mean size), and too low in each. On the same structures the error was 0.26 eV (77%) in HSE06-D3(BJ), 0.21 eV (62%) in rev-vdW-DF2, 0.19 eV (57%) in RPBE. An apparent activation energy of sticking is only a rough measure of the saddle's energy from the gas.", "In 94 random steps of this kind, a second search with two to four times the tries found a path more than 0.1 eV lower, or one with no barrier, in 6, where barriers averaged 1.0 eV. Six slower ones hadn't ended, and neither search can find a mechanism that wasn't among its routes.", "On our structures, mostly of non-metals, VASP's single points repeated 133 of r²SCAN+rVV10's barriers to 0.008 eV on average (1% of their mean size), and 159 reaction energies to 0.012 eV (1%). A finer k-mesh moved such values by under 0.01 eV on average (under 1%), and by 0.17 eV at most.", "Energies are electronic ones, extrapolated to no smearing, with no zero-point, thermal or entropy terms and no spin–orbit coupling. They hold for this slab and coverage, and the slab's size wasn't varied for this case."], "doubts": ["Some of these results are doubtful; see the notes after them."], "reacting_bonds": {"site_and_mechanism": "H goes to a surface As atom and H to the other", "bonds_to_form": ["H75–As4", "H76–As6"], "bonds_to_break": ["H75–H76"], "bonds_free_to_break_or_stay": ["As4–As6"]}, "outcome": "One saddle was found on the path.", "values": [{"quantity": "barrier", "definition": "The energy of the saddle less that of the path's start.", "eV": {"r²SCAN+rVV10": 2.09, "HSE06-D3(BJ)": 2.16, "rev-vdW-DF2": 2.07, "RPBE": 2.2}, "agreement": "The slab's 3 methods with dispersion span 0.09 eV, or 4% of r²SCAN+rVV10's value.", "zero_point_term_to_add_eV": {"r²SCAN+rVV10": -0.02}}, {"quantity": "saddle's energy from the gas", "definition": "The energy of the saddle less that of the reactants apart. It's negative where the saddle lies below the gas's level.", "eV": {"r²SCAN+rVV10": 2.06, "HSE06-D3(BJ)": 2.1, "rev-vdW-DF2": 2.04, "RPBE": 2.23}, "agreement": "The slab's 3 methods with dispersion agree on the sign, and span 0.06 eV, or 3% of r²SCAN+rVV10's value. RPBE, without dispersion, has the same sign as r²SCAN+rVV10.", "zero_point_term_to_add_eV": {"r²SCAN+rVV10": 0.02}}, {"quantity": "reverse barrier", "definition": "The energy of the saddle less that of the path's end.", "eV": {"r²SCAN+rVV10": 0.9, "HSE06-D3(BJ)": 1.0, "rev-vdW-DF2": 0.8, "RPBE": 0.82}, "agreement": "The slab's 3 methods with dispersion span 0.20 eV, or 22% of r²SCAN+rVV10's value.", "zero_point_term_to_add_eV": {"r²SCAN+rVV10": -0.11}}, {"quantity": "adsorption energy", "definition": "The energy of the path's start less that of the reactants apart. It's negative where the gas binds, before it reacts. Only places near the reacting sites were searched.", "eV": {"r²SCAN+rVV10": -0.03, "HSE06-D3(BJ)": -0.06, "rev-vdW-DF2": -0.03, "RPBE": 0.03}, "agreement": "The slab's 3 methods with dispersion agree on the sign, and span 0.03 eV.", "zero_point_term_to_add_eV": {"r²SCAN+rVV10": 0.04}}, {"quantity": "reaction energy", "definition": "The energy of the path's end less that of the reactants apart. It's negative where the step releases energy. The product is the minimum in which this path ends, and may not be the lowest.", "eV": {"r²SCAN+rVV10": 1.16, "HSE06-D3(BJ)": 1.1, "rev-vdW-DF2": 1.23, "RPBE": 1.41}, "agreement": "The slab's 3 methods with dispersion agree on the sign, and span 0.13 eV, or 11% of r²SCAN+rVV10's value. RPBE, without dispersion, has the same sign as r²SCAN+rVV10.", "zero_point_term_to_add_eV": {"r²SCAN+rVV10": 0.13}}, {"quantity": "reaction energy to the lowest product found", "definition": "The same equation's energy, to the lowest product of a separate search over sites and conformers, which was built by rule and relaxed by DFT. No path to that product was calculated. This case's series take this value. Its route or site, before it relaxed: H goes to a surface As atom and H to the other. In it As4 is bonded to H75, As10 and As11; As6 is bonded to H76, As14 and As12; H75 is bonded to As4; H76 is bonded to As6.", "eV": {"r²SCAN+rVV10": -0.15, "HSE06-D3(BJ)": -0.22, "rev-vdW-DF2": 0.01, "RPBE": 0.16}, "agreement": "The slab's 3 methods with dispersion lie on both sides of zero, and span 0.23 eV, or 153% of r²SCAN+rVV10's value. RPBE, without dispersion, has the opposite sign to r²SCAN+rVV10."}], "rate_constants": {"about": "log₁₀ of rates in s⁻¹ over one saddle at one site, by harmonic transition-state theory. Each takes its method's energies, and r²SCAN+rVV10's quantum vibrations of the atoms that the zero-point terms cover, with those under 50 cm⁻¹ raised to that. The spread is that of the methods with dispersion. It isn't the whole error, since tunnelling, other paths, anharmonic motion and the other atoms' entropy are left out. None is given where a barrier is too low for the theory, or from a molecule that the method binds by under 3kT. They haven't been checked against measurements, and aren't rates of growth or etching.", "tables": [{"of": "From the gas over the saddle. It's for a free site and an ideal gas at 1 Torr, and holds while adsorbed molecules mostly desorb again. None is given where they would mostly fill the site.", "rates": [{"celsius": 400, "log10_per_second": {"r²SCAN+rVV10": -11.1, "HSE06-D3(BJ)": -11.4, "rev-vdW-DF2": -11.0, "RPBE": -12.4}, "spread_in_decades": 0.4}, {"celsius": 550, "log10_per_second": {"r²SCAN+rVV10": -8.3, "HSE06-D3(BJ)": -8.6, "rev-vdW-DF2": -8.2, "RPBE": -9.4}, "spread_in_decades": 0.4}, {"celsius": 700, "log10_per_second": {"r²SCAN+rVV10": -6.4, "HSE06-D3(BJ)": -6.6, "rev-vdW-DF2": -6.3, "RPBE": -7.3}, "spread_in_decades": 0.3}]}, {"of": "Backwards from the path's end over the saddle.", "rates": [{"celsius": 400, "log10_per_second": {"r²SCAN+rVV10": 7.0, "HSE06-D3(BJ)": 6.2, "rev-vdW-DF2": 7.7, "RPBE": 7.5}, "spread_in_decades": 1.5}, {"celsius": 550, "log10_per_second": {"r²SCAN+rVV10": 8.1, "HSE06-D3(BJ)": 7.5, "rev-vdW-DF2": 8.7, "RPBE": 8.6}, "spread_in_decades": 1.2}, {"celsius": 700, "log10_per_second": {"r²SCAN+rVV10": 8.9, "HSE06-D3(BJ)": 8.4, "rev-vdW-DF2": 9.4, "RPBE": 9.3}, "spread_in_decades": 1.0}]}]}, "states": {"about": "All of these are r²SCAN+rVV10's, unless a key names another method. An atom's number is its place in the cell, and a bonded neighbour is any atom within about 1.3 times the sum of the covalent radii, which at a saddle can be a mere contact. Energies count from the surface before the step, with any arriving gas far away. An imaginary wavenumber is from DFT's curvature along a direction that the optimiser's model gave, so its size is a lower limit. Stiff vibrations are the harmonic ones above 1300 cm⁻¹, of the atoms around the reacting bonds alone. Bader's charges are left out where their basins were doubtful, and on a slab with covalent bonds between like atoms, where their signs can mislead. Löwdin's are on another scale, and are too positive by the electrons that their orbitals miss, as their mean shows. A slab's gap and edges are those of the whole thin slab at its k-points, surface states and underside included, so they aren't the material's own. Those points omit Γ, so they can overstate even the slab's gap, and serve only to compare states. Where a molecule has no bound empty level, its LUMO is a state of its box. The dipole is the whole cell's, and is positive where its positive end is on top.", "in_order": [{"state": "the surface before the step", "is": "a minimum", "lengths_Å": {"As4–As6": 2.57}, "bonded_neighbours_Å": {"As4": "As10 2.50, As11 2.50, As6 2.57", "As6": "As14 2.50, As12 2.50, As4 2.57"}, "loewdin_charges_e": {"As4": 0.09, "As6": 0.09, "mean of all atoms": 0.03}, "gap_eV": {"r²SCAN+rVV10": 1.21, "HSE06-D3(BJ)": 1.66}, "band_edges_from_the_vacuum_eV": {"r²SCAN+rVV10": {"highest_filled": -5.33, "lowest_empty": -4.13}, "HSE06-D3(BJ)": {"highest_filled": -5.56, "lowest_empty": -3.9}}, "dipole_e_Å": -0.38}, {"state": "the arriving gas", "is": "a molecule of H₂", "lengths_Å": {"H75–H76": 0.74}, "stiff_vibrations_per_cm": [4431], "bonded_neighbours_Å": {"H75": "H76 0.74", "H76": "H75 0.74"}, "loewdin_charges_e": {"H75": 0.04, "H76": 0.04, "mean of all atoms": 0.04}, "homo_lumo_gap_eV": {"r²SCAN+rVV10": 10.91, "HSE06-D3(BJ)": 11.48}}, {"state": "the path's start", "is": "a minimum", "energy_eV": -0.03, "lengths_Å": {"H75–As4": 3.68, "H76–As6": 3.5, "H75–H76": 0.74, "As4–As6": 2.58}, "stiff_vibrations_per_cm": [4400], "bonded_neighbours_Å": {"As4": "As11 2.50, As10 2.50, As6 2.58", "As6": "As14 2.50, As12 2.50, As4 2.58", "H75": "H76 0.74", "H76": "H75 0.74"}, "loewdin_charges_e": {"As4": 0.09, "As6": 0.09, "H75": 0.04, "H76": 0.03, "mean of all atoms": 0.03}, "gap_eV": {"r²SCAN+rVV10": 1.22, "HSE06-D3(BJ)": 1.68}, "dipole_e_Å": -0.36}, {"state": "the saddle", "is": "a saddle", "energy_eV": 2.06, "lengths_Å": {"H75–As4": 1.77, "H76–As6": 1.62, "H75–H76": 1.37, "As4–As6": 2.5}, "angles_deg": {"H76–H75–As4": 111, "As6–As4–H75": 64, "H75–H76–As6": 102, "As4–As6–H76": 74}, "imaginary_wavenumber_per_cm": 1197, "stiff_vibrations_per_cm": [1649], "bonded_neighbours_Å": {"As4": "H75 1.77, As10 2.48, As6 2.50, As11 2.79", "As6": "H76 1.62, As12 2.47, As4 2.50, As14 2.58", "H75": "As4 1.77", "H76": "As6 1.62"}, "loewdin_charges_e": {"As4": 0.17, "As6": 0.22, "H75": -0.07, "H76": 0.07, "mean of all atoms": 0.03}, "gap_eV": {"r²SCAN+rVV10": 0.88, "HSE06-D3(BJ)": 1.3}, "dipole_e_Å": -0.27}, {"state": "the path's end", "is": "a minimum", "energy_eV": 1.16, "lengths_Å": {"H75–As4": 1.56, "H76–As6": 1.51, "H75–H76": 2.9, "As4–As6": 2.51}, "stiff_vibrations_per_cm": [1928, 2170], "bonded_neighbours_Å": {"As4": "H75 1.56, As10 2.49, As6 2.51", "As6": "H76 1.51, As12 2.46, As14 2.51, As4 2.51", "H75": "As4 1.56", "H76": "As6 1.51"}, "loewdin_charges_e": {"As4": 0.21, "As6": 0.31, "H75": -0.03, "H76": 0.06, "mean of all atoms": 0.03}, "gap_eV": {"r²SCAN+rVV10": 0.79, "HSE06-D3(BJ)": 1.25}, "dipole_e_Å": -0.16, "other_bonds_since_the_reactants": "As4–As11 parted"}]}, "structures": {"about": "Positions in Å of the reacting groups and the atoms that hold them, with the vacuum along +z. The slab is periodic in its plane, so two bonded atoms may be printed a cell apart. The minima and saddles are r²SCAN+rVV10's.", "the path's start": "As4 6.20 6.20 16.71; As6 8.02 8.02 16.72; As10 7.19 4.40 15.28; As11 4.40 7.18 15.28; As12 9.83 7.07 15.29; As14 7.07 9.83 15.28; H75 8.24 5.51 19.69; H76 8.58 6.17 19.64", "the saddle": "As4 6.45 6.04 16.95; As6 8.04 7.93 16.57; As10 7.25 4.33 15.34; As11 4.42 7.14 15.38; As12 9.92 7.00 15.25; As14 7.02 9.94 15.30; H75 7.98 5.98 17.84; H76 8.53 7.23 17.94", "the path's end": "As4 6.83 6.03 17.24; As6 8.15 8.00 16.40; As10 7.33 4.37 15.45; As11 4.37 7.09 15.49; As12 10.06 6.98 15.22; As14 6.97 9.88 15.24; H75 8.22 5.67 17.86; H76 8.68 8.53 17.71"}, "notes_on_the_results": {"doubts": ["By the path's end, As4–As11 parted too. The equation doesn't show that, and the energies include it."]}, "run_times": ["relaxations with the learned potential PET-MAD and D3(BJ) (74 atoms): 19 s on 8 vCPUs (AMD EPYC).", "search for the step's paths with the learned potential PET-MAD and D3(BJ) (76 atoms): 755 s on 16 vCPUs (AMD EPYC).", "r²SCAN+rVV10 relaxation in our DFT code, with the learned potential PET-MAD choosing the steps, 10 runs (74 to 76 atoms): 72 to 236 s each on 16 vCPUs (AMD EPYC, Intel Xeon).", "r²SCAN+rVV10 single point in our DFT code, with a search for lower electronic states, 13 runs (74 to 76 atoms): 122 to 299 s each on 16 vCPUs (AMD EPYC, AMD EPYC 9755, Intel Xeon).", "r²SCAN+rVV10 relaxation of a molecule in our DFT code, with the learned potential PET-MAD choosing the steps (2 atoms): 15 s on 8 vCPUs (AMD EPYC).", "r²SCAN+rVV10 single point of a molecule in our DFT code, with a search for lower electronic states (2 atoms): 18 s on 8 vCPUs (AMD EPYC).", "r²SCAN+rVV10 search for saddles and their ends in our DFT code, with the learned potential PET-MAD choosing the steps (76 atoms): 1,308 s on 16 vCPUs (Intel Xeon).", "search for the lowest product with the learned potential PET-MAD and D3(BJ) (76 atoms): 90 s on 16 vCPUs (Intel Xeon).", "rev-vdW-DF2 single point in our DFT code, with a search for lower electronic states, 2 runs (74 to 76 atoms): 77 to 186 s each on 16 vCPUs (AMD EPYC, Intel Xeon).", "RPBE single point in our DFT code, with a search for lower electronic states, 2 runs (74 to 76 atoms): 48 to 69 s each on 16 vCPUs (AMD EPYC).", "HSE06-D3(BJ) single point in our DFT code, with a search for lower electronic states, 2 runs (74 to 76 atoms): 23 to 29 s each on one H100.", "ωB97M-V single point in our DFT code, with a search for lower electronic states (76 atoms): 58 s on one H100.", "rev-vdW-DF2 single point of a molecule in our DFT code, with a search for lower electronic states (2 atoms): 9 s on 8 vCPUs (AMD EPYC).", "RPBE single point of a molecule in our DFT code, with a search for lower electronic states (2 atoms): 6 s on 8 vCPUs (AMD EPYC).", "HSE06-D3(BJ) single point of a molecule in our DFT code, with a search for lower electronic states (2 atoms): 9 s on 8 vCPUs (AMD EPYC).", "rev-vdW-DF2 single points on 3 structures in our DFT code, with a search for lower electronic states (76 atoms): 318 s on 16 vCPUs (AMD EPYC).", "RPBE single points on 3 structures in our DFT code, with a search for lower electronic states (76 atoms): 363 s on 16 vCPUs (Intel Xeon).", "HSE06-D3(BJ) single points on 3 structures in our DFT code, with a search for lower electronic states (76 atoms): 1,582 s on 16 vCPUs (AMD EPYC).", "r²SCAN+rVV10 force constants by finite differences in our DFT code, 4 runs (74 to 76 atoms): 426 to 1,449 s each on 16 vCPUs (AMD EPYC, Intel Xeon).", "r²SCAN+rVV10 force constants by finite differences in our DFT code (2 atoms): 22 s on 8 vCPUs (AMD EPYC)."]}